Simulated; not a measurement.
{"formula": "Sc2TlP", "space_group": "R-3m", "property": "optical response and colour of a metal", "method": {"name": "r²SCAN", "program": "dft", "known_error": "In our tests on 21 metals, its reflectance near 633 nm missed the measured one by 4 percentage points in the median, but by 19 to 28 in copper, TiN and AuAl₂, and in an earlier test by 38 in VN."}, "notes": ["The spectrum is that of independent particles, without local fields or spin–orbit coupling. The free electrons' damping isn't calculated, but taken as 0.1 eV. The transitions between bands are smeared by 0.1 eV, and their lifetimes, which would smooth peaks and dips, are left out.", "A reflectance is a flat surface's at normal incidence, and the colour is that of its mirror reflection in daylight. They and ε are means over polarisations. The film is free-standing and has that mean ε, and the sunlight is AM1.5G. The sphere is far smaller than the wavelength, and a value for a range is a mean over photon energy. The dip is the lowest clear local minimum from 390 to 750 nm, and its place is only rough.", "The lowest plasmon is taken as the first energy at which ε₁ rises through zero with an ε₂ under 2, or under 5 if that zero is sharp. The strongest peak of energy loss can lie far higher. Over 8 eV ε₁ often grazes zero, so the plasmon can be many eV wide, and another zero could have counted. Its energy hasn't been tested against measurement."], "values": {"unscreened_plasma_energy_of_free_electrons_eV": 3.94, "least_unscreened_plasma_energy_over_polarisations_eV": 3.03, "polarisation_of_plasmon_and_onset": "across c", "lowest_plasmon_eV": 15.14, "interband_onset_eV": null, "reflectance_percent": {"450 nm": 44, "550 nm": 45, "633 nm": 49, "650 nm": 49}, "permittivity_at_633_nm": {"ε1": 4.2, "ε2": 17}, "dip_in_reflectance": {"wavelength_nm": 440, "reflectance_percent": 43}, "interband_ε2": {"0.5 eV": 12, "0.75 eV": 13, "1 eV": 14, "1.25 eV": 20, "1.5 eV": 20, "2 eV": 17, "3 eV": 14, "5 eV": 5.6}, "colour_CIELAB": {"L*": 73, "a*": 2, "b*": 1, "C*": 2}, "sunlight_absorbed_by_an_opaque_piece_percent": 51, "daylight_through_a_10_nm_film_percent": 29, "width_of_hyperbolic_range_eV": 0.0, "absorption_of_a_small_sphere_in_water_um2_per_um3": {"400 to 700 nm": 15, "700 to 1350 nm": 6.1}, "mean_interband_ε2_from_800_to_2500_nm": 16}, "structure": {"cell": {"a": 3.669, "c": 22.663}, "sites": [["Sc", "6c", 0, 0, 0.232], ["Tl", "3a", 0, 0, 0], ["P", "3b", 0, 0, 0.5]], "relaxed_in": "r²SCAN", "starting_structure": "a calculated one from the Alexandria database"}, "ground_state": {"method": "r²SCAN", "program": "dft", "energy_above_hull_meV_per_atom": 0, "magnetic_order": "none"}, "notes_on_the_results": {"notes": ["The free electrons' plasma energy is 3.94 eV (4.3 across c and 3.0 along c). The plasmon is given for light polarised across c, where the crystal conducts best. That polarisation's ε₁ first rises through zero at 0.92 eV, but with an ε₂ of 14 that is too damped to count as a plasmon. The lowest zero that is sharp, or has little loss, is the plasmon at 15.14 eV.", "Up to 8 eV, the mean ε₂ of the transitions between bands has a local peak of 21 at 1.4 eV. For light polarised across c, the ε₂ of the transitions between bands is already over 1 at 0.3 eV, the lowest energy that is looked at, so no onset is given. A clear window, in which it stays under 1 just above the plasmon, is looked for only where the plasmon lies under 5 eV.", "The absorption of a small sphere of it in water has no strong, clear peak between 0.5 and 5 eV, but rises to 92 μm² per μm³ by 5 eV. The sphere's plasmon needs ε₁ near −3.5 and a small ε₂.", "From 3.10 eV to 4.20 eV, ε₁ is negative for one polarisation and positive for another, and that is the widest of several such stretches. But to count as hyperbolic it has to be larger in size than ε₂ in both, and no such range is 0.05 eV wide. Within that stretch it comes nearest at 3.36 eV, where ε is −3.2 + 14i across c and 3.4 + 15i along c."]}, "run_times": {"this_property": ["r²SCAN single point with independent-particle optics (4 atoms, 722 k-points, 361-point k-mesh for the optics, 57 bands, k·p interpolation between the k-points): 36 s on 4 vCPUs (Intel Xeon)."]}}